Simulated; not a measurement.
{"formula": "Zr3NiIrPtAl3", "space_group": "P-6", "property": "orbital make-up of the electronic states", "method": {"name": "r²SCAN, with Löwdin's projections of the states", "program": "our DFT code", "known_error": "In our tests on 61 crystals, our DFT code and VASP agreed within 0.05 eV on a centre and 1 point on a share nine times in ten, but another choice of orbitals often changes a share by 10 to 60% of itself, and typically moves a centre by 0.1 eV, or by 0.3 for an early metal's d and 0.7 for a metal's p."}, "notes": ["Our DFT code projects the states on free atoms' orbitals, made orthogonal by Löwdin's method, and our own script averages over energy, so counts and shares are approximate.", "A shell's centre is the mean energy of the middle 80% of its filled states, over all its element's atoms, and its marks are the means around their 10% and 90% points. Its count includes its share of the bonds, so a formally empty shell has one too.", "Energies are from the Fermi level, and states are counted down to −12 eV, or −17 for Zr 4d and Al 3p. A shell may have gaps between its marks, so its centre is a mean and needn't be a level. Weight in a distant band can pull a mark far out, and the centre too.", "Densities of states are of both spins, and are converged to about 5%, except beside narrow peaks and in dips. Those at the Fermi level are averaged over about 0.1 eV, so beside a steep edge they take in its tail.", "The rest of the states lies in shells that aren't named, such as most elements' outer s, or in no orbital, as between the atoms. Most metals' empty p shells aren't projected on, so their neighbours' counts and shares take in part of that weight.", "These states are calculated without spin–orbit coupling, which would split Ir 5d and Pt 5d."], "values": {"filled_shells": {"Zr 4d": {"electrons_per_atom": 3.0, "centre_eV": -2.7, "lower_mark_eV": -5.5, "upper_mark_eV": -0.4}, "Ni 3d": {"electrons_per_atom": 8.9, "centre_eV": -2.28, "lower_mark_eV": -3.3, "upper_mark_eV": -1.2}, "Ir 5d": {"electrons_per_atom": 8.0, "centre_eV": -3.36, "lower_mark_eV": -4.7, "upper_mark_eV": -1.8}, "Pt 5d": {"electrons_per_atom": 8.9, "centre_eV": -4.04, "lower_mark_eV": -5.2, "upper_mark_eV": -2.4}, "Al 3p": {"electrons_per_atom": 2.4, "centre_eV": -3.06, "lower_mark_eV": -6.4, "upper_mark_eV": -0.5}}, "states_at_the_fermi_level_per_eV_per_atom": 0.38, "mean_states_per_eV_per_atom_in_ranges_from_the_fermi_level": {"−1.5 to 0 eV": 0.62, "−0.3 to 0 eV": 0.52, "0 to 0.3 eV": 0.22, "0 to 1.5 eV": 0.54}, "shares_at_the_fermi_level_percent": {"Zr 4d": 43, "Al 3p": 23, "Ir 5d": 9, "Ni 3d": 8, "Pt 5d": 6, "the rest": 11}, "states_at_the_fermi_level_per_eV_per_atom_of_its_element": {"Zr 4d": 0.49, "Ni 3d": 0.26, "Ir 5d": 0.3, "Pt 5d": 0.21, "Al 3p": 0.27}}, "structure": {"cell": {"a": 7.148, "c": 3.453}, "sites": [["Zr", "3j", 0.0071, 0.4039, 0], ["Ni", "1a", 0, 0, 0], ["Ir", "1d", "1/3", "2/3", 0.5], ["Pt", "1f", "2/3", "1/3", 0.5], ["Al", "3k", 0.2467, 0.2456, 0.5]], "relaxed_in": "r²SCAN", "starting_structure": "a calculated one from the Open Quantum Materials Database"}, "ground_state": {"method": "r²SCAN", "program": "our DFT code", "energy_above_hull_meV_per_atom": 1, "magnetic_order": "none"}, "notes_on_the_results": {"notes": ["Within 1.5 eV of the Fermi level the density of states, per eV and atom and averaged over about 0.1 eV, is highest (0.95) at +1.30 eV. Within 1.5 eV of the Fermi level it is lowest (0.20) at +0.20 eV."]}, "run_times": {"this_property": ["Our DFT code, r²SCAN single point with density of states (9 atoms, 360 k-points, 2,299-point k-mesh for the density of states): 26 s on 16 vCPUs (AMD EPYC)."]}}